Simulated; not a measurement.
{"formula": "BaYPd10", "space_group": "Pmmm", "property": "optical response and colour of a metal", "method": {"name": "r²SCAN", "program": "dft", "known_error": "In our tests on 21 metals, its reflectance near 633 nm missed the measured one by 4 percentage points in the median, but by 19 to 28 in copper, TiN and AuAl₂, and in an earlier test by 38 in VN."}, "notes": ["The spectrum is that of independent particles, without local fields or spin–orbit coupling. The free electrons' damping isn't calculated, but taken as 0.1 eV. The transitions between bands are smeared by 0.1 eV, and their lifetimes, which would smooth peaks and dips, are left out.", "A reflectance is a flat surface's at normal incidence, and the colour is that of its mirror reflection in daylight. They and ε are means over polarisations. The film is free-standing and has that mean ε, and the sunlight is AM1.5G. The sphere is far smaller than the wavelength, and a value for a range is a mean over photon energy.", "The lowest plasmon is taken as the first energy at which ε₁ rises through zero with an ε₂ under 2, or under 5 if that zero is sharp. The strongest peak of energy loss can lie far higher."], "structure": {"cell": {"a": 4.458, "b": 5.346, "c": 9.333}, "sites": [["Ba", "1a", 0, 0, 0], ["Y", "1g", 0, 0.5, 0.5], ["Pd", "1d", 0.5, 0, 0.5], ["Pd", "1f", 0.5, 0.5, 0], ["Pd", "2q", 0, 0, 0.3448], ["Pd", "2r", 0, 0.5, 0.1868], ["Pd", "4v", 0.5, 0.2528, 0.258]], "relaxed_in": "r²SCAN", "starting_structure": "a guess, made by putting other elements into a known structure and scaling its cell"}, "values": {"unscreened_plasma_energy_of_free_electrons_eV": 3.89, "least_unscreened_plasma_energy_over_polarisations_eV": 2.98, "polarisation_of_plasmon_and_onset": "along a", "lowest_plasmon_eV": 7.38, "interband_onset_eV": null, "reflectance_percent": {"450 nm": 53, "550 nm": 59, "633 nm": 61, "650 nm": 61}, "permittivity_at_633_nm": {"ε1": -6.2, "ε2": 20}, "interband_ε2": {"0.5 eV": 61, "0.75 eV": 40, "1 eV": 37, "1.25 eV": 36, "1.5 eV": 26, "2 eV": 19, "3 eV": 11, "5 eV": 5.7}, "plasmonic_quality_−ε1/ε2_at_633_nm": 0.31, "colour_CIELAB": {"L*": 81, "a*": 0, "b*": 5, "C*": 5}, "sunlight_absorbed_by_an_opaque_piece_percent": 38, "daylight_through_a_10_nm_film_percent": 25, "width_of_hyperbolic_range_eV": 0.0, "absorption_of_a_small_sphere_in_water_um2_per_um3": {"400 to 700 nm": 18, "700 to 1350 nm": 4.9}, "mean_interband_ε2_from_800_to_2500_nm": 38}, "ground_state": {"method": "r²SCAN", "program": "dft", "energy_above_hull_meV_per_atom": 36, "magnetic_order": "none"}, "notes_on_the_results": {"notes": ["The free electrons' plasma energy is 3.89 eV (4.7 along a, 3.8 along b and 3.0 along c). The plasmon is given for light polarised along a, where the crystal conducts best. That polarisation's ε₁ first rises through zero at 1.01 eV, but with an ε₂ of 36 that is too damped to count as a plasmon. The lowest zero that is sharp, or has little loss, is the plasmon at 7.38 eV. By axis, the lowest plasmons are: 7.38 eV (a zero at 1.01 eV is too damped) along a, none under 8 eV along b and none under 8 eV (a zero at 1.82 eV is too damped) along c.", "For light polarised along a, the ε₂ of the transitions between bands is already over 1 at 0.3 eV, the lowest energy that is looked at, so no onset is given. A clear window, in which it stays under 1 just above the plasmon, is looked for only where the plasmon lies under 5 eV.", "At 633 nm, by axis, ε is −12 + 19i along a, −4.6 + 20i along b and −1.9 + 21i along c. Depending on the polarisation, it reflects 68% along a, 58% along b and 56% along c, a contrast of 11 points by the unrounded values.", "The absorption of a small sphere of it in water has no strong, clear peak between 0.5 and 5 eV, but rises to 91 μm² per μm³ by 5 eV. The sphere's plasmon needs ε₁ near −3.5 and a small ε₂.", "From 7.39 eV to 7.66 eV, ε₁ is negative for one polarisation and positive for another, and that is the widest of several such stretches. But to count as hyperbolic it has to be larger in size than ε₂ in both, and no such range is 0.05 eV wide. Within that stretch it comes nearest at 7.52 eV, where ε is 0.20 + 1.9i along a, −1.0 + 2.0i along b and −0.93 + 2.7i along c."]}, "run_times": {"this_property": ["r²SCAN single point with independent-particle optics (12 atoms, 280 k-points, 140-point k-mesh for the optics, 227 bands, k·p interpolation between the k-points): 5.7 min on 4 vCPUs (Intel Xeon)."]}}